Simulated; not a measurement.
{"formula": "CdZnGe2P4", "space_group": "I-4", "property": "Seebeck coefficient against doping and temperature", "of": {"carriers": "holes"}, "method": {"name": "Boltzmann equation at a constant relaxation time, on HSE06's bands with spin–orbit coupling, as our own script fitted them to its levels and r²SCAN's", "program": "The DFT code and BoltzTraP2 26.3.1"}, "notes": ["Each mass is that of one parabolic band with as many holes and the same conductivity or Seebeck coefficient.", "The values without an axis are for grains of all orientations side by side.", "While one sign of carrier conducts, the coefficient depends on how the relaxation time changes with energy, and not on its length. The second set of values has scattering in proportion to the density of states, which in doped crystals missed measurements by more, nearly always falling short, and sometimes had the wrong sign.", "Doping only moves the Fermi level in the static crystal's bands, which is crude at 10²¹ per cm³. Phonon drag and polarons are left out, and whether the crystal can be so doped or so heated isn't calculated.", "The remaining notes are on the crystal's structure and ground state.", "The gap in r²SCAN is typically 20 to 30% too narrow, by our tests."], "caution": "Some of these results are doubtful; see the notes after them.", "structure": {"cell": {"a": 5.594, "c": 10.817}, "sites": [["Cd", "2a", 0, 0, 0], ["Zn", "2c", 0, 0.5, 0.25], ["Ge", "2b", 0, 0, 0.5], ["Ge", "2d", 0, 0.5, 0.75], ["P", "8g", 0.2311, 0.2379, 0.6302]], "relaxed_in": "r²SCAN", "starting_structure": "a calculated one from the Open Quantum Materials Database"}, "values": {"net_doping_per_cm3": [1e+18, 1e+19, 1e+20, 1e+21], "seebeck_coefficient_microvolt_per_K": {"300 K": [495, 306, 148, 48], "600 K": [622, 425, 239, 92], "900 K": [688, 490, 296, 129]}, "seebeck_coefficient_with_scattering_by_density_of_states_microvolt_per_K": {"300 K": [369, 191, 79, 24], "600 K": [516, 322, 155, 46], "900 K": [594, 397, 212, 68]}, "seebeck_coefficient_by_axis_microvolt_per_K": {"a": {"300 K": [501, 310, 148, 48], "600 K": [624, 427, 240, 92], "900 K": [688, 490, 297, 129]}, "c": {"300 K": [486, 301, 148, 48], "600 K": [620, 423, 238, 92], "900 K": [686, 488, 295, 128]}}, "conductivity_over_relaxation_time_1e18_per_ohm_m_s": {"300 K": [0.058, 0.57, 5.6, 50], "600 K": [0.054, 0.54, 5.4, 49], "900 K": [0.051, 0.51, 5.0, 46]}, "conductivity_over_relaxation_time_by_axis_1e18_per_ohm_m_s": {"a": {"300 K": [0.055, 0.55, 5.4, 49], "600 K": [0.053, 0.53, 5.2, 47], "900 K": [0.05, 0.5, 4.9, 45]}, "c": {"300 K": [0.065, 0.63, 6.0, 53], "600 K": [0.058, 0.58, 5.7, 51], "900 K": [0.054, 0.54, 5.3, 48]}}, "undoped_seebeck_coefficient_microvolt_per_K": {"900 K": -240}, "undoped_seebeck_coefficient_with_scattering_by_density_of_states_microvolt_per_K": {"900 K": -687}, "undoped_seebeck_coefficient_by_axis_microvolt_per_K": {"a": {"900 K": -294}, "c": {"900 K": -124}}, "undoped_conductivity_over_relaxation_time_1e18_per_ohm_m_s": {"900 K": 9.7e-05}, "undoped_conductivity_over_relaxation_time_by_axis_1e18_per_ohm_m_s": {"a": {"900 K": 9.9e-05}, "c": {"900 K": 9.2e-05}}, "undoped_carriers_of_each_sign_per_cm3": {"900 K": 740000000000000.0}, "fermi_level_below_the_valence_band_top_eV": {"300 K": [-0.07, 0.0, 0.08, 0.27], "600 K": [-0.21, -0.09, 0.04, 0.26], "900 K": [-0.39, -0.21, -0.02, 0.23]}, "conductivity_mass_in_electron_masses": {"300 K": [0.48, 0.49, 0.51, 0.56], "600 K": [0.52, 0.52, 0.53, 0.58], "900 K": [0.55, 0.55, 0.56, 0.62]}, "seebeck_mass_in_electron_masses": {"300 K": [1.0, 1.1, 1.3, 1.6], "600 K": [1.4, 1.4, 1.4, 1.6], "900 K": [1.5, 1.5, 1.5, 1.6]}, "highest_power_factor_over_relaxation_time_1e10_W_per_m_K2_s": {"300 K": 14, "600 K": 43, "900 K": 76}, "doping_at_that_power_factor_per_cm3": {"300 K": 3e+20, "600 K": 6e+20, "900 K": 8e+20}, "seebeck_coefficient_at_that_power_factor_microvolt_per_K": {"300 K": 88, "600 K": 123, "900 K": 141}, "with_a_coefficient_of_at_least_100_microvolt_per_K": {"highest_power_factor_over_relaxation_time_1e10_W_per_m_K2_s": {"300 K": 14}, "doping_at_that_power_factor_per_cm3": {"300 K": 3e+20}, "seebeck_coefficient_at_that_power_factor_microvolt_per_K": {"300 K": 102}}, "gap_of_these_bands_eV": 1.83}, "ground_state": {"method": "r²SCAN", "program": "dft", "energy_above_hull_meV_per_atom": 12, "magnetic_order": "none"}, "notes_on_the_results": {"notes": ["The bands are r²SCAN's, corrected by a fit to HSE06's own levels at 46 k-points. Near the edges the fit misses a point that is left out of it by about 7 meV, on average.", "The bands have a gap of 1.83 eV, against a gap of 1.35 eV in r²SCAN with spin–orbit coupling.", "Within 0.3 eV of their top, the valence bands have maxima at Γ (one valley), at Γ (one valley, 0.05 eV lower) and at Γ (one valley, 0.13 eV lower).", "The sums count the calculated bands' states within 1.2 eV of the band edges, with BoltzTraP2's limit on the Fermi function's argument (fd._FD_XMAX) set to 60. For the second set, our script finds the mean squared velocity at each energy in bins of 0.005 meV, on up to eight randomly shifted k-meshes.", "BoltzTraP2 interpolated the bands from 508 k-points that symmetry leaves distinct, and misses further points near the edges by about 1 meV. As a check, the sums were repeated with those further points in the interpolation, with other random shifts. That changes the given tables of Seebeck coefficients and conductivities by 1% or less, with a coefficient's size taken as at least 86 μV/K and at most 500.", "The undoped values hang on the gap, and the coefficient above all on the assumption that electrons and holes have the same relaxation time. At 900 K they hold only for a perfect crystal, since a real one's defects can outnumber so few carriers. At 300 and 600 K so few carriers cross the gap that they aren't given.", "The highest power factor is sought among the dopings of 10¹⁷ to 10²¹ per cm³ that give the coefficient the carriers' own sign, and leave the Fermi level within 0.5 eV of the gap. At 300 K its coefficient is under 100 μV/K in size, so the carriers' own conduction of heat would leave a poor thermoelectric."], "on_the_method": {"known_error": "In our only tests with gaps over 1 eV in r²SCAN, on three oxides and TiCoSb, whose gaps reach 2.2 eV, it fell short of all 14 measured coefficients, typically by a third."}}, "run_times": {"this_property": ["r²SCAN+SOC single point with band energies, 8 runs (8 atoms, 4×4×4 k-mesh): from 12 s (bands at 13 k-points) to 32 s (bands at 157 k-points) on 16 vCPUs (AMD EPYC), summing to 2.9 min.", "r²SCAN+SOC single point with band energies (8 atoms, 4×4×4 k-mesh, bands at 8 k-points): 20 s on 4 vCPUs (AMD EPYC).", "Gaussian-process model of a hybrid's correction to the bands, 3 runs: 2 to 3 s each on 4 vCPUs, summing to 7 s.", "HSE06+SOC single point with band energies, 2 runs (8 atoms, 32 k-points, light settings): 2.0 min (bands at 17 k-points) and 2.8 min (bands at 21 k-points) on 16 vCPUs (AMD EPYC).", "BoltzTraP2, band interpolation and Boltzmann transport, 2 runs (8 atoms, 14 bands): 56 s (508 irreducible k-points) and 56 s (544 irreducible k-points) on 4 vCPUs (AMD EPYC).", "BoltzTraP2, band interpolation and search for valleys (8 atoms, 14 bands, 508 irreducible k-points): 21 s on 4 vCPUs (AMD EPYC).", "Together these used 2.2 vCPU-hours."]}}